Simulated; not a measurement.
{"formula": "SrCuInS3", "space_group": "P2_1/m", "property": "band gap", "method": {"name": "HSE06, without phonons or spin–orbit coupling, but for the values that name the coupling", "program": "dft", "known_error": "In our tests on 80 compounds of Cu or Ag, HSE06 missed the measured gap by 0.35 eV on average, and was usually too narrow."}, "notes": ["Coordinates of k are in the reciprocal axes of the conventional cell."], "values": {"band_gap_eV": 1.67, "gap_type": "direct", "valence_top_at": "Γ", "conduction_bottom_at": "Γ", "least_direct_gap_eV": 1.67, "band_gap_with_spin_orbit_eV": 1.67}, "structure": {"cell": {"a": 8.117, "b": 3.914, "c": 8.478, "beta": 104.28}, "sites": [["Sr", "2e", 0.1881, 0.25, 0.2435], ["Cu", "2e", 0.0696, 0.25, 0.5795], ["In", "2e", 0.667, 0.25, 0.1561], ["S", "2e", 0.1117, 0.25, 0.8631], ["S", "2e", 0.56, 0.25, 0.8422], ["S", "2e", 0.7754, 0.25, 0.4702]], "relaxed_in": "r²SCAN", "starting_structure": "a calculated one from the Open Quantum Materials Database"}, "ground_state": {"method": "r²SCAN", "program": "dft", "energy_above_hull_meV_per_atom": 48, "band_gap_eV": 0.98, "magnetic_order": "none"}, "notes_on_the_results": {"notes": ["The valence bands are as high at the zone-boundary point k = (0, 0, 0.5), to within 0.01 eV.", "Spin–orbit coupling doesn't change the gap in r²SCAN on this structure, and so is taken not to change HSE06's."]}, "run_times": {"this_property": ["HSE06 single point with band energies (12 atoms, 70 k-points, bands at 5 k-points): 34 s on 16 vCPUs (AMD EPYC).", "r²SCAN+SOC single point with band energies (12 atoms, 60 k-points, with a search for the band edges over many further k-points): 17 s on 16 vCPUs (AMD EPYC).", "Together these used 14 vCPU-minutes.", "Of these, the runs added for a study of the band edges with spin–orbit coupling (methods run: r²SCAN+SOC) used 4.5 vCPU-minutes.", "A calculation may also rest on runs that weren't added for it."]}}